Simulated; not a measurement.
{"title": "The residual resistivity of CuAl2 (θ phase) with Zr on sites of Al, 6.2 for each 100 of all its sites, which is 9% of its Al sites", "composition, at.%": {"Cu": 33.3, "Al": 60.5, "Zr": 6.2}, "the perfect crystal": "CuAl2 (θ phase), I4/mcm (140)", "series": ["The residual resistivity of CuAl2 (θ phase) with Zr on sites of Al", "The residual resistivity of CuAl2 (θ phase) with defects, about 6 for each 100 of all the crystal's sites", "The residual resistivity of aluminides with Zr on sites of Al, about 6 for each 100 of all the crystal's sites"], "method": "The Kubo–Greenwood formula, summed by our own script on the levels and velocities of plane-wave PAW DFT in VASP 6.6.1, in r²SCAN, PBEsol and LDA, all on structures that PBEsol relaxed at 400 eV on 2×2×2 k-points. Each method has one self-consistent run on each cell, on 8 other inequivalent k-points, at 400 eV, with a Gaussian smearing of 0.1 eV and the PBE PAW datasets Al, Cu and Zr_sv. The runs have no spin, and no moments were tried. A periodic cell conducts perfectly by itself, so each one's conductivity, as a mean over directions, was summed with an added scattering rate η of 0.1 to 0.5 eV (a Lorentzian's half width), and fitted to 1/(ρ + aη) + cη. The result is the cells' mean ρ, and the extrapolation is our own. The atoms are at rest, so it leaves out phonons, as well as grain boundaries, surfaces, spin–orbit coupling and localisation beyond the cell.", "structures found by": "Three supercells of different shapes each had 70 Cu and 140 Al sites. In each, 13 random Al atoms were replaced by Zr. Each cell was shaken and relaxed on the learned potential PET-MAD, and PBEsol then relaxed its atoms and its cell. The disorder is frozen in, and wasn't annealed. We didn't calculate whether the crystal would hold so much, or would hold it in this form, so a real film may instead have other defects, clusters or a second phase.", "our tests": "We compared about 680 of our results with about 3 defects for each 100 sites, in PBEsol, with the dilute limit by another method and program, which they needn't match exactly. In hosts with ample carriers, about 530 defects with no spin gave a median of 0.99 times that limit, with four fifths between 0.78 and 1.22 times, and all between 0.3 and 2.5. Another 70 weak scatterers, whose limit is under 5 µΩ·cm, gave 0.8 to 2.3 times, and 34 that were run with spin 0.2 to 1.9. In semimetals and other hosts with few carriers, 46 gave 0.1 to 3.3 times. That leaves out the cases that we call unresolved and ten whose guests lay in another place, and no larger amount was compared. The functionals share these errors, so their spread is no bound on them.", "lab check": "This method narrowly passed its lab check on crystals. r²SCAN (or PBEsol, for three with moments) was off by a factor of 1.32 on average, where our limit for passing is 1.35, against the measured residual resistivities of 21 crystals with 2 to 26% of vacancies or solutes. It gave 0.6 to 1.3 times the measured value, but 3.5 times for one nitride whose perfect crystal is unstable. It put in the right order all ten pairs that differ only in amount, and whose measured values differ by over 20%. None had interstitials or exchanged atoms, and none was of NiAl, TiN, Ru, Mo, Rh or Ir.", "doubts": ["Some of these results are doubtful; see the notes after them."], "results": {"r²SCAN": {"the residual resistivity, in µΩ·cm": 70.5, "the same from each cell alone, µΩ·cm": [73.9, 75.9, 61.8], "the same from η of 0.2 to 0.6 eV, µΩ·cm": 72.8, "the same for the perfect crystal, which should give zero, µΩ·cm": 0.8, "states at the Fermi level, per eV and atom": 0.32, "the perfect crystal's states there": 0.29}, "PBEsol": {"the residual resistivity, in µΩ·cm": 69.7, "the same from each cell alone, µΩ·cm": [72.5, 74.7, 62.0], "the same from η of 0.2 to 0.6 eV, µΩ·cm": 71.5, "the same for the perfect crystal, which should give zero, µΩ·cm": 0.7, "states at the Fermi level, per eV and atom": 0.35, "the perfect crystal's states there": 0.31}, "LDA": {"the residual resistivity, in µΩ·cm": 69.6, "the same from each cell alone, µΩ·cm": [72.2, 74.6, 62.0], "the same from η of 0.2 to 0.6 eV, µΩ·cm": 71.3, "the same for the perfect crystal, which should give zero, µΩ·cm": 0.7, "states at the Fermi level, per eV and atom": 0.35, "the perfect crystal's states there": 0.31}}, "the methods' range, as % of their mean": 1, "the resistivity over the number of defects for each 100 of all the sites, µΩ·cm": {"r²SCAN": 11, "PBEsol": 11, "LDA": 11}, "each element's rough share of the states at the Fermi level within the atoms' spheres, in r²SCAN, %": {"Cu": 45, "Al": 30, "Zr": 25}, "the relaxed cells, in PBEsol": {"density, g/cm³": 4.84, "the perfect crystal's density, g/cm³": 4.49, "swelling over the perfect crystal with as many sites, % by volume (unsure by 0.5 points or more)": 2.3, "the largest principal strain of any cell against the perfect crystal, at equal volumes, % (unsure by up to 2 points)": 1.3, "rms move of the atoms from their sites, Å": 0.22, "shortest and typical distance from an atom of the first element to the nearest of the second, Å": {"Zr–Zr": [2.83, 4.08], "Zr–Cu": [2.58, 2.74], "Zr–Al": [2.74, 2.81], "Cu–Cu": [2.37, 2.43], "Cu–Al": [2.36, 2.48], "Al–Al": [2.52, 2.71]}}, "the first cell": {"vectors, Å": [[-11.989, -5.97, 4.91], [-6.034, 12.027, -4.901], [-2.983, -9.041, -12.344]], "atoms, Å": [["Al", -17.13, -2.01, -9.89], ["Al", -15.98, -5.0, -9.91], ["Al", -17.14, -3.9, -7.47], ["Al", -14.07, 0.92, -12.27], ["Al", -13.05, -2.12, -12.44], ["Al", -14.17, -0.94, -9.93], ["Al", -5.08, -8.14, -9.88], ["Al", -9.97, -0.96, -12.39], ["Al", -11.07, 1.94, -12.45], ["Al", -13.65, -4.61, -7.6], ["Al", -13.03, -10.02, -4.96], ["Al", -12.93, -8.06, -7.43], ["Al", -14.05, -6.94, -4.89], ["Al", -10.46, -1.5, -9.83], ["Al", -10.01, -7.06, -7.38], ["Al", -9.92, -5.08, -9.94], ["Al", -11.03, -3.99, -7.45], ["Al", -8.1, 1.03, -12.33], ["Al", -6.93, -3.92, -9.81], ["Al", -6.82, -2.08, -12.25], ["Al", -7.92, -0.96, -9.89], ["Al", -8.13, -5.05, -7.44], ["Al", -13.04, 1.97, -9.81], ["Al", -6.95, -8.11, -7.41], ["Al", -8.17, -6.93, -5.04], ["Al", -4.99, -2.0, -9.93], ["Al", -4.05, -6.98, -7.43], ["Al", -3.97, -5.03, -9.85], ["Al", -5.12, -3.92, -7.48], ["Al", -11.14, -8.09, -5.02], ["Al", -16.03, -0.91, -7.46], ["Al", -16.08, 0.94, -9.87], ["Al", -17.22, 2.02, -7.43], ["Al", -14.06, 1.0, -7.42], ["Al", -13.11, -2.06, -7.43], ["Al", -14.18, -0.96, -5.01], ["Al", -11.15, 4.0, -9.81], ["Al", -9.84, -0.77, -7.25], ["Al", -10.01, 1.07, -9.94], ["Al", -2.1, -5.05, -7.42], ["Al", -7.08, 1.97, -9.92], ["Al", -7.08, 3.96, -12.36], ["Al", -8.13, 5.02, -9.92], ["Al", -10.66, -1.66, -4.78], ["Al", -10.01, -7.06, -2.52], ["Al", -10.04, -5.06, -4.96], ["Al", -11.06, -4.05, -2.46], ["Al", -7.85, 1.1, -7.25], ["Al", -7.09, -3.83, -5.07], ["Al", -7.01, -1.95, -7.38], ["Al", -17.18, -2.08, -5.15], ["Al", -3.86, -0.92, -7.46], ["Al", -15.93, -5.0, -4.97], ["Al", -4.92, 1.84, -7.51], ["Al", -5.06, -1.97, -5.03], ["Al", -10.17, 4.83, -7.34], ["Al", -3.98, -5.08, -5.13], ["Al", -4.51, -4.56, -2.49], ["Al", -13.9, -4.87, -2.49], ["Al", -19.09, 2.02, -4.96], ["Al", -13.0, -8.05, -2.48], ["Al", -13.98, -6.95, -0.02], ["Al", -17.16, 3.93, -4.89], ["Al", -16.68, -1.58, -2.53], ["Al", -16.09, 0.96, -5.01], ["Al", -17.19, 2.12, -2.51], ["Al", -8.13, -5.11, -2.47], ["Al", -13.16, 1.88, -4.96], ["Al", -14.12, 5.03, -4.9], ["Al", -12.9, -2.06, -2.44], ["Al", -13.75, -0.89, 0.03], ["Al", -9.64, -0.82, -2.47], ["Al", -10.2, 1.09, -4.84], ["Al", -11.12, 2.16, -2.45], ["Al", -8.03, 6.9, -7.41], ["Al", -7.22, 4.0, -7.45], ["Al", -8.17, 4.97, -4.82], ["Al", -10.67, -1.59, -0.07], ["Al", -16.05, 5.04, -2.49], ["Al", -9.96, -5.1, 0.05], ["Al", -11.08, -4.01, 2.54], ["Al", -7.67, 1.01, -2.55], ["Al", -7.08, -3.89, 0.12], ["Al", -7.85, -1.01, -0.08], ["Al", -4.34, 4.7, -4.89], ["Al", -3.8, -0.97, -2.37], ["Al", -3.68, 1.05, -4.96], ["Al", -4.96, 2.05, -2.33], ["Al", -1.99, 1.05, -2.48], ["Al", -7.06, 7.98, -4.91], ["Al", -1.06, -2.03, -2.45], ["Al", -2.05, -1.08, 0.09], ["Al", -14.2, 7.01, -2.39], ["Al", -13.06, 2.03, -0.2], ["Al", -13.08, 3.98, -2.47], ["Al", -17.12, -3.96, -12.35], ["Al", -5.02, -2.1, 0.09], ["Al", -10.1, 5.03, -2.36], ["Al", -10.07, 6.84, -4.72], ["Al", -11.17, 8.09, -2.37], ["Al", -14.02, -4.98, -12.2], ["Al", -12.9, -9.93, -9.76], ["Al", -9.81, 1.03, 0.0], ["Al", -14.03, -6.83, -9.86], ["Al", -8.11, 6.9, -2.4], ["Al", -6.93, 3.9, -2.35], ["Al", -11.03, -4.02, -12.42], ["Al", -17.12, 4.01, -0.05], ["Al", -3.81, 5.1, -2.25], ["Al", -16.05, 1.25, -0.07], ["Al", -7.62, -1.41, -14.8], ["Al", -10.97, -8.07, -9.83], ["Al", -16.05, -0.95, -12.32], ["Al", -10.03, -11.07, -9.82], ["Al", -11.06, -10.0, -7.43], ["Al", -7.88, -4.9, -12.26], ["Al", -6.9, -10.13, -9.83], ["Al", -3.91, 0.92, 0.09], ["Al", -8.06, -7.03, -9.84], ["Al", -16.88, -7.92, -9.82], ["Al", -3.98, -7.05, -12.31], ["Al", -12.9, -1.98, 2.5], ["Al", -4.97, -3.96, -12.29], ["Al", -14.09, -11.07, -7.4], ["Al", -19.01, -3.9, -9.9], ["Al", -19.04, -2.05, -12.31], ["Al", -14.08, -12.95, -4.99], ["Cu", -18.05, -5.92, -8.67], ["Cu", -6.06, 0.03, -11.15], ["Cu", -15.09, -2.98, -11.11], ["Cu", -15.11, -2.95, -8.7], ["Cu", -12.08, -0.1, -13.53], ["Cu", -12.07, -0.1, -11.09], ["Cu", -14.97, -9.01, -6.18], ["Cu", -15.02, -8.99, -3.72], ["Cu", -11.94, -6.02, -8.67], ["Cu", -12.07, -6.05, -6.2], ["Cu", -8.98, -2.97, -11.12], ["Cu", -9.03, -3.03, -8.65], ["Cu", -9.01, -9.07, -6.18], ["Cu", -15.23, 2.95, -8.69], ["Cu", -6.07, -6.03, -8.65], ["Cu", -6.1, -5.97, -6.22], ["Cu", -18.1, 0.0, -8.65], ["Cu", -18.1, -0.02, -6.21], ["Cu", -15.12, -3.01, -6.24], ["Cu", -15.04, -2.93, -3.77], ["Cu", -12.09, -0.21, -8.65], ["Cu", -12.12, -0.23, -6.15], ["Cu", -9.14, 3.04, -11.15], ["Cu", -9.0, 2.99, -8.7], ["Cu", -12.01, -6.06, -3.73], ["Cu", -11.95, -6.09, -1.25], ["Cu", -9.15, -2.99, -6.21], ["Cu", -9.04, -3.1, -3.65], ["Cu", -6.0, 0.0, -8.68], ["Cu", -5.78, 0.09, -6.19], ["Cu", -6.08, -5.8, -3.81], ["Cu", -12.14, 6.23, -6.09], ["Cu", -3.08, -2.99, -6.17], ["Cu", -3.08, -2.99, -3.72], ["Cu", -6.07, 5.99, -8.65], ["Cu", -6.12, 5.97, -6.12], ["Cu", -15.25, 2.94, -6.18], ["Cu", -15.1, 2.96, -3.73], ["Cu", -14.98, -2.86, -1.26], ["Cu", -3.03, 3.11, -3.62], ["Cu", -12.19, -0.04, -3.68], ["Cu", -11.88, 0.1, -1.33], ["Cu", -8.93, 2.95, -6.08], ["Cu", -8.89, 2.88, -3.63], ["Cu", -11.99, -6.06, 1.24], ["Cu", -12.06, -6.01, 3.71], ["Cu", -9.03, -3.05, -1.22], ["Cu", -9.12, -2.95, 1.28], ["Cu", -5.64, 0.08, -3.7], ["Cu", -5.83, -0.1, -1.21], ["Cu", -9.09, 8.92, -6.11], ["Cu", -9.09, 8.88, -3.65], ["Cu", -15.1, 3.08, -1.3], ["Cu", -18.0, -5.95, -11.14], ["Cu", -12.19, 6.14, -3.57], ["Cu", -12.15, 6.03, -1.18], ["Cu", -11.89, 0.17, 1.23], ["Cu", -14.95, -9.01, -8.66], ["Cu", -9.06, 3.02, -1.23], ["Cu", -12.04, -5.99, -11.07], ["Cu", -6.08, 5.89, -3.66], ["Cu", -8.98, -3.0, -13.56], ["Cu", -12.06, -12.04, -8.61], ["Cu", -12.04, -12.02, -6.19], ["Cu", -8.9, -9.15, -11.0], ["Cu", -8.97, -9.09, -8.58], ["Cu", -2.96, 3.02, -1.15], ["Cu", -5.96, -6.04, -11.05], ["Cu", -9.05, 2.98, -16.01], ["Cu", -9.07, 3.05, -13.58], ["Zr", -15.62, -6.57, -7.4], ["Zr", -12.45, -3.38, -9.96], ["Zr", -9.62, 0.55, -14.78], ["Zr", -12.64, -3.59, -4.97], ["Zr", -11.16, 1.99, -7.41], ["Zr", -7.93, -0.78, -4.84], ["Zr", -13.13, 4.02, -7.44], ["Zr", -14.72, 0.38, -2.46], ["Zr", -12.61, -3.67, 0.08], ["Zr", -11.18, 3.97, -4.8], ["Zr", -6.23, 2.65, -5.01], ["Zr", -6.42, -2.57, -2.47], ["Zr", -6.81, 2.09, 0.06]]}, "notes_on_the_results": {"doubts": ["In the relaxation up to 11 of a cell's atoms on sites moved by over 0.6 Å, so many of its defects may have changed their form, and the name says only how they began.", "A relaxation stopped early, with forces of up to 0.16 eV/Å and pressures of up to 0.2 GPa."]}, "run_times": ["relaxations with the learned potential PET-MAD, and not DFT, 4 runs (210 atoms): 43 to 52 s each on 4 vCPUs (AMD EPYC, Intel Xeon).", "PBEsol relaxation, in VASP, 9 runs (210 atoms): 405 to 8,377 s each on 32 vCPUs (AMD EPYC, Intel Xeon).", "r²SCAN single point with optical matrix elements, in VASP, 6 runs (210 atoms): 1,344 to 5,235 s each on 32 vCPUs (AMD EPYC, Intel Xeon).", "PBEsol single point with optical matrix elements, in VASP, 6 runs (210 atoms): 1,406 to 2,993 s each on 32 vCPUs (AMD EPYC, Intel Xeon).", "LDA single point with optical matrix elements, in VASP, 6 runs (210 atoms): 1,351 to 2,620 s each on 32 vCPUs (AMD EPYC, Intel Xeon)."]}